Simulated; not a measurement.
{"formula": "Sr2GaZrS5", "space_group": "Cmc2_1", "property": "orbital make-up of the electronic states", "method": {"name": "r²SCAN, with Löwdin's projections of the states", "program": "our DFT code", "known_error": "In our tests on 61 crystals, our DFT code and VASP agreed within 0.05 eV on a centre and 1 point on a share nine times in ten, but another choice of orbitals often changes a share by 10 to 60% of itself, and typically moves a centre by 0.1 eV, or by 0.3 for an early metal's d and 0.7 for a metal's p."}, "notes": ["Our DFT code projects the states on free atoms' orbitals, made orthogonal by Löwdin's method, and our own script averages over energy, so counts and shares are approximate.", "A shell's centre is the mean energy of the middle 80% of its filled states, over all its element's atoms, and its marks are the means around their 10% and 90% points. Its count includes its share of the bonds, so a formally empty shell has one too.", "Energies are from the Fermi level, and states are counted down to −17 eV. A shell may have gaps between its marks, so its centre is a mean and needn't be a level. Weight in a distant band can pull a mark far out, and the centre too.", "Densities of states are of both spins, and are converged to about 5%, except beside narrow peaks and in dips. Those at the Fermi level are averaged over about 0.1 eV, so beside a steep edge they take in its tail.", "The rest of the states lies in shells that aren't named, such as most elements' outer s, or in no orbital, as between the atoms. Most metals' empty p shells aren't projected on, so their neighbours' counts and shares take in part of that weight.", "The empty d shell of Sr is projected on for the shares, and not for the counts.", "The d shell of Sr is wide enough to take in part of the neighbours' states, so its weight at the Fermi level can be too high."], "caution": "The crystal's structure or ground state is in some doubt; see the notes after the results.", "structure": {"cell": {"a": 3.882, "b": 17.343, "c": 12.297}, "sites": [["Sr", "4a", 0, 0.1176, 0], ["Sr", "4a", 0, 0.1335, 0.3716], ["Ga", "4a", 0, 0.4444, 0.2512], ["Zr", "4a", 0, 0.2097, 0.6633], ["S", "4a", 0, 0.0491, 0.6476], ["S", "4a", 0, 0.2921, 0.0221], ["S", "4a", 0, 0.3148, 0.3127], ["S", "4a", 0, 0.3522, 0.6812], ["S", "4a", 0, 0.4969, 0.9114]], "relaxed_in": "r²SCAN", "starting_structure": "a calculated one from the Alexandria database"}, "values": {"filled_shells": {"Ga 4s": {"electrons_per_atom": 1.0, "centre_eV": -9.8, "lower_mark_eV": -15.6, "upper_mark_eV": -5.4}, "Ga 4p": {"electrons_per_atom": 1.7, "centre_eV": null, "lower_mark_eV": null, "upper_mark_eV": -4.5}, "Zr 4d": {"electrons_per_atom": 2.8, "centre_eV": null, "lower_mark_eV": null, "upper_mark_eV": -0.3}, "S 3p": {"electrons_per_atom": 4.9, "centre_eV": -4.5, "lower_mark_eV": -6.3, "upper_mark_eV": -3.3}}, "states_at_the_fermi_level_per_eV_per_atom": 0.22, "mean_states_per_eV_per_atom_in_ranges_from_the_fermi_level": {"−1.5 to 0 eV": 0.074, "−0.3 to 0 eV": 0.19, "0 to 0.3 eV": 0.4, "0 to 1.5 eV": 0.46}, "shares_at_the_fermi_level_percent": {"Zr 4d": 54, "S 3p": 15, "Ga 4s": 11, "Sr 4d": 6, "Ga 4p": 5, "the rest": 9}, "states_at_the_fermi_level_per_eV_per_atom_of_its_element": {"Sr 4d": 0.058, "Ga 4s": 0.23, "Ga 4p": 0.1, "Zr 4d": 1.06, "S 3p": 0.059}}, "ground_state": {"method": "r²SCAN", "program": "our DFT code", "energy_above_hull_meV_per_atom": 73, "magnetic_order": "antiferromagnetic"}, "notes_on_the_results": {"notes": ["Part of Ga 4p lies far down, among the s bands, which pull its lower mark down to −14.7 eV, and can pull its centre too, which comes out at −8.45 eV, so neither is given as a value.", "Part of Zr 4d lies far down, among the s bands, which pull its lower mark down to −10.4 eV, and can pull its centre too, which comes out at −4.16 eV, so neither is given as a value.", "Within 1.5 eV of the Fermi level the density of states, per eV and atom and averaged over about 0.1 eV, is highest (0.81) at +0.30 eV. It stays above half of that from +0.18 to +0.53 eV. Unaveraged, it is under 0.002, as in a gap or a very light band, from about −2.78 to −0.93 eV.", "The remaining notes are on the crystal's structure and ground state.", "Only some starts reach its moments, and DFT often gives such a metal moments that the real one lacks, so this one's may not be real."]}, "run_times": {"this_property": ["Our DFT code, r²SCAN single point with density of states, 2 runs (36 atoms, 60 k-points, 432-point k-mesh for the density of states, spin-polarised): 10 to 11 min each on 16 vCPUs (AMD EPYC).", "Of these, the runs added for the analysis of the shells (methods run: r²SCAN) used 2.7 vCPU-hours.", "Of these, the runs added for the analysis of the Fermi level (methods run: r²SCAN) used 2.9 vCPU-hours.", "A calculation may also rest on runs that weren't added for it."]}}